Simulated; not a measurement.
{"formula": "C7H17Cl2F3N2O4Pt", "space_group": "P-1", "property": "electric field gradients and quadrupole couplings", "method": {"name": "r²SCAN+rVV10", "program": "dft", "known_error": "In our tests on 74 crystals, 83 quadrupole couplings of various elements lay typically 10% from the measured ones, and within 25% four times in five, though small ones can be far off."}, "notes": ["The gradients are for atoms at rest. Vzz is the tensor's principal value of largest size. A coupling is the size of eQVzz/h, for the isotope's tabulated quadrupole moment Q (Stone, IAEA, INDC(NDS)-0833, 2021). A site's number counts its element's sites in the structure's order.", "Spin–orbit coupling is left out, which can move the gradients at and beside Pt. In our tests it moved some heavy elements' by next to nothing, and Bi's in Bi₂Se₃ by over half.", "Our tests had no ²H, and no ¹⁴N in a molecule. Where water or a CH₃, NH₃ or NH₄ group turns, a measured coupling is an average, and can be far smaller.", "The remaining notes are on the crystal's structure and ground state.", "In a crystal of molecules, the gap in r²SCAN+rVV10 was typically 35 to 45% narrower than by G₀W₀ in our tests."], "caution": "Some of these results are doubtful; see the notes after them.", "values": {"sites": {"N1": {"Vzz_1e21_V_per_m2": 2.38, "asymmetry": 0.3, "isotope": "14N", "quadrupole_coupling_size_MHz": 1.18, "highest_NQR_line_MHz": 0.968}, "N2": {"Vzz_1e21_V_per_m2": -2.1, "asymmetry": 0.25, "isotope": "14N", "quadrupole_coupling_size_MHz": 1.04, "highest_NQR_line_MHz": 0.843}, "H1": {"Vzz_1e21_V_per_m2": 2.73, "asymmetry": 0.07, "isotope": "2H", "quadrupole_coupling_size_MHz": 0.188, "highest_NQR_line_MHz": 0.144}, "H2": {"Vzz_1e21_V_per_m2": 2.82, "asymmetry": 0.08, "isotope": "2H", "quadrupole_coupling_size_MHz": 0.195, "highest_NQR_line_MHz": 0.15}, "H3": {"Vzz_1e21_V_per_m2": 2.65, "asymmetry": 0.03, "isotope": "2H", "quadrupole_coupling_size_MHz": 0.183, "highest_NQR_line_MHz": 0.139}, "H4": {"Vzz_1e21_V_per_m2": 2.73, "asymmetry": 0.06, "isotope": "2H", "quadrupole_coupling_size_MHz": 0.189, "highest_NQR_line_MHz": 0.144}, "H5": {"Vzz_1e21_V_per_m2": 2.68, "asymmetry": 0.07, "isotope": "2H", "quadrupole_coupling_size_MHz": 0.185, "highest_NQR_line_MHz": 0.142}, "H6": {"Vzz_1e21_V_per_m2": 2.77, "asymmetry": 0.06, "isotope": "2H", "quadrupole_coupling_size_MHz": 0.192, "highest_NQR_line_MHz": 0.147}, "H7": {"Vzz_1e21_V_per_m2": 2.7, "asymmetry": 0.07, "isotope": "2H", "quadrupole_coupling_size_MHz": 0.186, "highest_NQR_line_MHz": 0.143}, "H8": {"Vzz_1e21_V_per_m2": 2.58, "asymmetry": 0.06, "isotope": "2H", "quadrupole_coupling_size_MHz": 0.178, "highest_NQR_line_MHz": 0.136}, "H9": {"Vzz_1e21_V_per_m2": 2.74, "asymmetry": 0.09, "isotope": "2H", "quadrupole_coupling_size_MHz": 0.19, "highest_NQR_line_MHz": 0.147}, "H10": {"Vzz_1e21_V_per_m2": 2.73, "asymmetry": 0.09, "isotope": "2H", "quadrupole_coupling_size_MHz": 0.188, "highest_NQR_line_MHz": 0.145}, "H11": {"Vzz_1e21_V_per_m2": 1.54, "asymmetry": 0.25, "isotope": "2H", "quadrupole_coupling_size_MHz": 0.107, "highest_NQR_line_MHz": 0.087}, "H12": {"Vzz_1e21_V_per_m2": 3.13, "asymmetry": 0.06, "isotope": "2H", "quadrupole_coupling_size_MHz": 0.216, "highest_NQR_line_MHz": 0.165}, "H13": {"Vzz_1e21_V_per_m2": 2.64, "asymmetry": 0.07, "isotope": "2H", "quadrupole_coupling_size_MHz": 0.183, "highest_NQR_line_MHz": 0.14}, "H14": {"Vzz_1e21_V_per_m2": 2.65, "asymmetry": 0.06, "isotope": "2H", "quadrupole_coupling_size_MHz": 0.183, "highest_NQR_line_MHz": 0.14}, "H15": {"Vzz_1e21_V_per_m2": 2.67, "asymmetry": 0.1, "isotope": "2H", "quadrupole_coupling_size_MHz": 0.184, "highest_NQR_line_MHz": 0.143}, "H16": {"Vzz_1e21_V_per_m2": 2.77, "asymmetry": 0.07, "isotope": "2H", "quadrupole_coupling_size_MHz": 0.192, "highest_NQR_line_MHz": 0.147}, "H17": {"Vzz_1e21_V_per_m2": 2.63, "asymmetry": 0.08, "isotope": "2H", "quadrupole_coupling_size_MHz": 0.182, "highest_NQR_line_MHz": 0.14}, "Pt": {"Vzz_1e21_V_per_m2": null}, "C1": {"Vzz_1e21_V_per_m2": 3.68, "asymmetry": 0.02}, "C2": {"Vzz_1e21_V_per_m2": 3.4, "asymmetry": 0.38}, "C3": {"Vzz_1e21_V_per_m2": -4.42, "asymmetry": 0.04}, "C4": {"Vzz_1e21_V_per_m2": 4.07, "asymmetry": 0.11}, "C5": {"Vzz_1e21_V_per_m2": 3.56, "asymmetry": 0.24}, "C6": {"Vzz_1e21_V_per_m2": 3.81, "asymmetry": 0.05}, "C7": {"Vzz_1e21_V_per_m2": 3.25, "asymmetry": 0.19}, "O1": {"Vzz_1e21_V_per_m2": -11.4, "asymmetry": 0.37, "isotope": "17O", "quadrupole_coupling_size_MHz": 7.09, "highest_NQR_line_MHz": 2.07}, "O2": {"Vzz_1e21_V_per_m2": -13.3, "asymmetry": 0.29, "isotope": "17O", "quadrupole_coupling_size_MHz": 8.23, "highest_NQR_line_MHz": 2.43}, "O3": {"Vzz_1e21_V_per_m2": -19.3, "asymmetry": 0.67, "isotope": "17O", "quadrupole_coupling_size_MHz": 12.0, "highest_NQR_line_MHz": 3.34}, "O4": {"Vzz_1e21_V_per_m2": -10.8, "asymmetry": 0.86, "isotope": "17O", "quadrupole_coupling_size_MHz": 6.68, "highest_NQR_line_MHz": 1.81}, "Cl1": {"Vzz_1e21_V_per_m2": 25.1, "asymmetry": 0.07, "Vzz_axis": "towards a neighbouring Pt", "isotope": "35Cl", "quadrupole_coupling_size_MHz": 49.5, "highest_NQR_line_MHz": 24.8}, "Cl2": {"Vzz_1e21_V_per_m2": 26.2, "asymmetry": 0.03, "Vzz_axis": "towards a neighbouring Pt", "isotope": "35Cl", "quadrupole_coupling_size_MHz": 51.7, "highest_NQR_line_MHz": 25.9}, "F1": {"Vzz_1e21_V_per_m2": 27.3, "asymmetry": 0.05}, "F2": {"Vzz_1e21_V_per_m2": 27.2, "asymmetry": 0.03}, "F3": {"Vzz_1e21_V_per_m2": 27.1, "asymmetry": 0.04}}}, "structure": {"cell": {"a": 6.093, "b": 7.906, "c": 15.422, "alpha": 101.62, "beta": 93.75, "gamma": 108.01}, "sites": [["N", "2i", 0.0957, 0.1039, 0.1767], ["N", "2i", 0.2434, 0.4356, 0.307], ["H", "2i", 0.0084, 0.5616, 0.3612], ["H", "2i", 0.0265, 0.497, 0.7576], ["H", "2i", 0.0544, 0.9781, 0.8659], ["H", "2i", 0.0409, 0.3215, 0.1318], ["H", "2i", 0.215, 0.6919, 0.3027], ["H", "2i", 0.2137, 0.0341, 0.1727], ["H", "2i", 0.1931, 0.9413, 0.4174], ["H", "2i", 0.2681, 0.2534, 0.088], ["H", "2i", 0.3895, 0.1572, 0.4757], ["H", "2i", 0.3362, 0.5467, 0.445], ["H", "2i", 0.3625, 0.8998, 0.7893], ["H", "2i", 0.3779, 0.8098, 0.6908], ["H", "2i", 0.425, 0.5504, 0.2088], ["H", "2i", 0.5065, 0.3718, 0.2392], ["H", "2i", 0.4972, -0.0042, 0.41], ["H", "2i", 0.478, 0.5684, 0.6053], ["H", "2i", 0.4614, 0.3485, 0.623], ["Pt", "2i", 0.0396, 0.1652, 0.3068], ["C", "2i", 0.0991, 0.5554, 0.3027], ["C", "2i", 0.1879, 0.2779, 0.1484], ["C", "2i", 0.3117, 0.7108, 0.0201], ["C", "2i", 0.3522, 0.0501, 0.4143], ["C", "2i", 0.3589, 0.4161, 0.224], ["C", "2i", 0.4232, 0.5222, 0.3868], ["C", "2i", 0.488, 0.1178, 0.9266], ["O", "2i", 0.266, 0.7945, 0.7349], ["O", "2i", 0.2998, 0.0806, 0.9561], ["O", "2i", 0.3358, 0.1194, 0.3369], ["O", "2i", 0.4601, 0.9587, 0.1452], ["Cl", "2i", 0.0292, 0.7474, 0.5467], ["Cl", "2i", 0.1793, 0.1401, 0.7077], ["F", "2i", 0.1008, 0.721, 0.0328], ["F", "2i", 0.3296, 0.5636, 0.0477], ["F", "2i", 0.3215, 0.678, 0.9316]], "relaxed_in": "r²SCAN+rVV10", "starting_structure": "a measured one from the Crystallography Open Database"}, "ground_state": {"method": "r²SCAN+rVV10", "program": "dft", "energy_above_hull_meV_per_atom": 245, "magnetic_order": "none"}, "notes_on_the_results": {"notes": ["In 10²¹ V/m², Vzz comes out as −8.37 (asymmetry 0.50) at Pt. That isn't given as a value, since it's what is left of large parts that cancel, on which our codes have disagreed.", "By Löwdin's projections, Cl1's p orbital along the axis of Vzz holds 1.56 electrons, and the two across it 1.97 each on average; Cl2's p orbital along the axis of Vzz holds 1.54 electrons, and the two across it 1.97 each on average. These counts move charge from anions to cations, so they compare only between sites with like neighbours, and to about 0.03 electron. In our tests such counts followed large changes of a gradient, but not always those of about 10%.", "Where the asymmetry is near 1, Vzz's sign and axis say little."]}, "run_times": {"this_property": ["r²SCAN+rVV10 single point with electric field gradients (72 atoms, 72 k-points): 41 s on 16 vCPUs (Intel Xeon).", "r²SCAN+rVV10 single point (72 atoms, 72 k-points): 1.9 min on 16 vCPUs (Intel Xeon).", "Together these used 42 vCPU-minutes."]}}